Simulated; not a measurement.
{"formula": "TiMnRhGa", "space_group": "I-4m2", "property": "band gap and magnetic moments under pressure", "method": {"name": "r²SCAN, from cells of slightly less and more volume with the shape and atoms relaxed, at 0 K", "program": "dft", "known_error": "In our tests of r²SCAN on nine mostly stiff crystals without moments, the gap's dE/d ln V was on average 1.0 eV from the measured one and its dE/dP 7 meV per GPa, though a soft crystal's error per GPa can be many times that, and those tests say nothing of a magnet's slopes."}, "notes": ["The remaining notes are on the crystal's structure and ground state.", "r²SCAN can choose the wrong magnetic order, or give one to a crystal that really has none."], "caution": "Some of these results are doubtful; see the notes after them.", "structure": {"cell": {"a": 4.423, "c": 5.845}, "sites": [["Ti", "2a", 0, 0, 0], ["Mn", "2c", 0, 0.5, 0.25], ["Rh", "2d", 0, 0.5, 0.75], ["Ga", "2b", 0, 0, 0.5]], "relaxed_in": "r²SCAN", "starting_structure": "a calculated one from the Open Quantum Materials Database"}, "values": {"gap_slope_with_pressure_meV_per_GPa": -2.4, "gap_slope_with_log_volume_eV": 0.37, "least_direct_gap_slope_with_log_volume_eV": 0.63, "log_moment_slope_with_log_volume": 0.79, "hydrostatic_bulk_modulus_GPa": 154}, "ground_state": {"method": "r²SCAN", "program": "dft", "energy_above_hull_meV_per_atom": 28, "band_gap_eV": 0.18, "magnetic_order": "antiferromagnetic"}, "notes_on_the_results": {"notes": ["With 1% less and more volume (steps of 0.01 in ln V), and the shape and atoms relaxed, in the same magnetic order, the pressure changes by +1.57 and −1.51 GPa, which is a bulk modulus of 154 GPa. Each 1% of volume changes a by 0.36% and c by 0.28%.", "The r²SCAN gap changes by −4 meV when squeezed and by +4 meV when stretched, so dE/d ln V is 0.37 eV and dE/dP is −2.4 meV per GPa.", "The least direct gap changes by −6 meV when squeezed and by +6 meV when stretched, so its dE/d ln V is 0.63 eV and its dE/dP is −4.1 meV per GPa.", "The integral of the spin density's size, which is 1.04 μB per atom, changes by −0.80% when squeezed and by +0.77% when stretched, so d ln m/d ln V is 0.79.", "A slope of under 1 eV in the volume is within the method's error, so even its sign is unsure.", "The remaining notes are on the crystal's structure and ground state.", "The crystal's relaxation began in space group F-43m with 4 atoms in the primitive cell, and didn't keep that symmetry.", "Calculated moments can open a gap as narrow as this crystal's in one that is really a metal, as r²SCAN's do in TaSe₂, though a real gap may also be wider."]}, "run_times": {"this_property": ["r²SCAN relaxation in a fixed cell, 7 runs (16 atoms, 200 k-points, spin-polarised, 1 step): 18 to 48 s each on 16 vCPUs, summing to 3.2 min.", "r²SCAN single point with band energies, 3 runs (16 atoms, 200 k-points, bands at 71 k-points, spin-polarised): 25 to 68 s each on 16 vCPUs, summing to 2.1 min.", "Together these used 85 vCPU-minutes."]}}